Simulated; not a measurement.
{"formula": "WMnP", "space_group": "Pnma", "property": "electric field gradients and quadrupole couplings", "method": {"name": "r²SCAN", "program": "dft", "known_error": "In our tests on 74 crystals, none a known magnet or with a U, 83 quadrupole couplings lay typically 10% from the measured ones, but small ones can be far off, and in four salts with nearly degenerate d orbitals Fe's Mössbauer splittings were mostly 1.6 to 3 times too large."}, "notes": ["The gradients are for atoms at rest. Vzz is the tensor's principal value of largest size. A coupling is the size of eQVzz/h, for the isotope's tabulated quadrupole moment Q (Stone, IAEA, INDC(NDS)-0833, 2021).", "Spin–orbit coupling is left out, which can move the gradients at and beside W. In our tests it moved some heavy elements' by next to nothing, and Bi's in Bi₂Se₃ by over half.", "We haven't compared a gradient at W with measurement, so the known error doesn't cover it.", "The gradients are those of the magnetic state, whose order, uneven filling of the orbitals or slight distortion can give a site a gradient or an asymmetry that the structure's symmetry forbids. Where it makes a site's atoms differ, the largest is given. An NQR line leaves out the hyperfine field of that order, which would split it.", "The remaining notes are on the crystal's structure and ground state.", "r²SCAN can give a metal moments that are too large, or that the real one lacks, and can choose the wrong order."], "caution": "Some of these results are doubtful; see the notes after them.", "structure": {"cell": {"a": 5.793, "b": 3.733, "c": 6.98}, "sites": [["W", "4c", 0.0408, 0.25, 0.1681], ["Mn", "4c", 0.1382, 0.25, 0.5543], ["P", "4c", 0.2534, 0.25, 0.865]], "relaxed_in": "r²SCAN", "starting_structure": "a calculated one from the Alexandria database"}, "values": {"sites": {"W": {"Vzz_1e21_V_per_m2": -12.5, "asymmetry": 0.0}, "Mn": {"Vzz_1e21_V_per_m2": -2.53, "asymmetry": 0.0, "Vzz_axis": "at 29° to its shortest bond (to P)", "isotope": "55Mn", "quadrupole_coupling_size_MHz": 20.2, "highest_NQR_line_MHz": 6.05}, "P": {"Vzz_1e21_V_per_m2": 1.42, "asymmetry": 0.83}}}, "ground_state": {"method": "r²SCAN", "program": "dft", "energy_above_hull_meV_per_atom": 107, "magnetic_order": "antiferromagnetic"}, "notes_on_the_results": {"notes": ["Among the atoms of Mn, Vzz lies along 2 different directions.", "By Löwdin's projections, Mn's d orbitals hold 6.00 electrons, and dxy + dx²−y² − (dxz + dyz)/2 − dz² is −0.05, with z along the axis of Vzz. These counts move charge from anions to cations, so they compare only between sites with like neighbours, and to about 0.03 electron. A positive imbalance makes Vzz more positive, but uneven p orbitals, which aren't counted, often outweigh it.", "At W and P, a coarser mesh of k-points may change the gradient by up to a quarter, or by 0.04 × 10²¹ V/m² where it is small.", "Where the asymmetry is near 1, Vzz's sign and axis say little."]}, "run_times": {"this_property": ["r²SCAN single point with electric field gradients, 2 runs (12 atoms, spin-polarised): 53 s (540 k-points) and 2.1 min (1,248 k-points) on 16 vCPUs (AMD EPYC).", "r²SCAN single point (12 atoms, 540 k-points, spin-polarised): 54 s on 16 vCPUs (AMD EPYC).", "Together these used 62 vCPU-minutes."]}}